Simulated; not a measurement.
{"material": "amorphous Si₈₈Ca₁₂ oxynitride with 59% N", "family": "silicate glasses and oxynitrides", "design": {"base": "Si", "second": "Ca", "second_percent": 12, "third": null, "third_percent": 0, "fourth": null, "fourth_percent": 0, "nitrogen": 59}, "nominal_atomic_percent": {"Ca": 4.89, "N": 34.94, "O": 24.28, "Si": 35.89}, "method": "One cell of this glass, which learned potentials quenched from the melt and DFT then relaxed. One cell's values scatter about the glass's. Springs kept the hot anions from pairing. So fast a quench leaves more disorder than a real glass has, and the composition may really crystallise or unmix. VASP then calculated the cells in r²SCAN+rVV10 at one k-point, without spin. A cell counts as relaxed if no force is over 0.15 eV/Å. A learned potential proposes how the ions follow a strain or a field, and directions in which it slides are pinned. That can leave one cell's modulus a fifth too high. The moduli are Voigt's averages, an upper bound. Neighbours are counted within 1.32 times the cation's usual distance to its three nearest anions, and their means are over the cations. The mean bond length averages each kind of bond's median. The formation energy is from the elements' crystals and molecules, whose runs had their own cutoff and k-meshes, with no correction. The electrons' responses are plain r²SCAN's. The spectrum is of independent electrons on a finer mesh, with the empty bands raised by HSE06's shift. Tauc's line is fitted where α is 30,000 to 200,000 per cm, and no gap is given where it ends well below the cells' lowest transitions. The index is at 633 nm, from ε∞ in a finite field, with that spectrum's dispersion.", "check_against_measurements": {"summary": "Against measurements on dense films and bulk glasses of oxides and oxynitrides, this method's mean error, and its root-mean-square error in a change, were: density 1% low and 5% (45 cases); Young's modulus 18% low and 21% (29 cases); index 1% high and 3% (34 cases); dielectric constant κ 3% low and 37% (76 cases); Tauc gap 13% low and 23% (31 cases, and 1 with no value). Over amorphous materials of all sorts, they were 1% high and 2% for 50 bond lengths, and 1% high and 13% for 53 coordination numbers. No formation energy or thermal conductivity was compared.", "properties": {"density": {"bar": "met", "least_change_taken_as_resolved": "12%"}, "Young's modulus": {"bar": "missed, with an error in a change of 21% (23% among films), against a bar of 11% and 64% for predicting no change", "least_change_taken_as_resolved": "26%"}, "refractive index": {"bar": "missed, with an error in a change of 4.1% among films, against a bar of 3.5% and 19% for predicting no change", "least_change_taken_as_resolved": "7%"}, "dielectric constant κ": {"bar": "missed, with an error in a change of 37% (45% among films), against a bar of 15% and 90% for predicting no change", "least_change_taken_as_resolved": "45%"}, "Tauc gap": {"bar": "missed, with an error in a change of 23%, against a bar of 9% and 39% for predicting no change", "least_change_taken_as_resolved": "26%"}, "mean bond length": {"bar": "missed, with an error in a change of 2.7% among films, against a bar of 2% and 22% for predicting no change", "least_change_taken_as_resolved": "4%"}, "mean coordination number": {"bar": "missed, with an error in a change of 13% (15% among films), against a bar of 10% and 69% for predicting no change", "least_change_taken_as_resolved": "17%"}}}, "atoms_in_the_cell": {"Ca": 5, "N": 36, "O": 25, "Si": 37}, "density_g_per_cm3": 2.874, "youngs_modulus_gpa": 160.71, "mean_coordination": 4.214, "mean_bond_length_angstrom": 1.828, "formation_energy_ev_per_atom": -1.825, "bulk_modulus_gpa": 110.718, "shear_modulus_gpa": 63.871, "failures": [], "structure_from_the_learned_potential": {"cubic_cell_side_angstrom": 10.736, "positions_angstrom": {"Ca": [[9.731, 7.617, 9.671], [8.338, 3.406, 1.26], [6.323, 1.626, 4.205], [7.823, 5.468, 4.154], [3.374, 0.46, 5.942]], "N": [[6.549, 3.084, 7.32], [2.011, 3.4, 10.09], [2.692, 1.353, 3.424], [2.985, 6.073, 5.42], [4.069, 2.785, 5.549], [4.514, 2.916, 2.867], [2.447, 4.543, 7.309], [6.664, 9.053, 8.304], [0.593, 7.874, 0.711], [2.722, 6.325, 10.692], [0.884, 0.044, 9.944], [9.212, 2.012, 7.747], [7.071, 6.185, 8.517], [10.05, 2.047, 10.396], [10.468, 1.36, 3.388], [6.506, 10.187, 0.272], [5.523, 0.532, 6.836], [4.283, 4.103, 0.514], [0.085, 3.07, 5.908], [1.238, 9.864, 2.726], [9.199, 7.384, 5.299], [5.139, 7.721, 10.28], [8.781, 10.097, 4.037], [0.315, 8.602, 8.117], [1.073, 8.434, 5.227], [1.289, 1.979, 8.188], [1.441, 5.088, 1.621], [8.514, 4.479, 6.692], [9.785, 10.344, 1.307], [1.886, 3.967, 4.152], [10.669, 0.173, 6.198], [10.646, 4.293, 8.481], [7.807, 1.314, 2.225], [9.824, 4.04, 3.333], [2.583, 7.483, 2.861], [8.556, 1.887, 5.157]], "O": [[9.749, 8.114, 2.72], [3.453, 9.547, 4.461], [5.098, 5.137, 6.767], [7.371, 7.728, 3.561], [6.124, 2.199, 0.494], [7.474, 7.877, 10.642], [5.56, 8.605, 2.241], [2.791, 8.853, 9.649], [3.742, 6.885, 8.168], [3.737, 1.382, 0.624], [4.185, 5.426, 2.844], [6.987, 1.027, 9.011], [4.646, 2.257, 9.007], [6.143, 9.335, 5.175], [0.392, 5.65, 6.107], [6.471, 3.842, 4.834], [6.66, 4.64, 2.094], [8.173, 3.875, 9.433], [0.492, 6.215, 3.758], [5.01, 7.183, 4.418], [8.909, 10.158, 9.565], [8.073, 10.324, 6.588], [5.287, 0.473, 2.429], [1.312, 1.631, 1.224], [2.131, 10.069, 7.4]], "Si": [[8.167, 2.749, 6.597], [9.148, 0.415, 2.688], [9.547, 3.005, 9.086], [3.251, 2.915, 4.073], [2.155, 8.894, 3.828], [7.46, 4.682, 8.12], [10.205, 4.452, 6.832], [7.276, 10.234, 9.451], [5.9, 8.37, 3.856], [0.043, 9.002, 1.805], [8.813, 8.375, 4.009], [1.767, 6.846, 1.349], [9.999, 0.253, 10.467], [2.614, 4.651, 0.381], [1.885, 4.783, 5.671], [6.097, 8.567, 0.702], [6.507, 0.795, 1.309], [4.62, 2.554, 10.605], [5.387, 3.73, 6.003], [0.758, 9.382, 6.661], [3.624, 6.539, 3.865], [1.159, 1.801, 10.274], [3.559, 7.433, 9.718], [6.506, 9.889, 6.717], [0.062, 7.058, 5.078], [3.957, 1.423, 2.246], [0.075, 1.669, 7.058], [1.21, 0.853, 2.659], [9.084, 0.183, 5.493], [9.986, 2.69, 4.35], [0.666, 4.733, 3.096], [1.52, 9.547, 8.918], [3.633, 5.789, 7.009], [1.573, 3.634, 8.457], [5.086, 4.337, 2.064], [6.518, 7.542, 9.226], [5.834, 1.633, 8.057]]}}, "structure_relaxed_by_dft": {"cubic_cell_side_angstrom": 10.739, "positions_angstrom": {"Ca": [[9.736, 7.624, 9.664], [8.312, 3.429, 1.251], [6.341, 1.621, 4.204], [7.805, 5.472, 4.163], [3.395, 0.456, 5.951]], "N": [[6.546, 3.083, 7.327], [2.015, 3.403, 10.098], [2.698, 1.349, 3.428], [2.982, 6.061, 5.417], [4.057, 2.785, 5.563], [4.52, 2.915, 2.873], [2.433, 4.553, 7.314], [6.673, 9.055, 8.309], [0.587, 7.873, 0.706], [2.73, 6.332, 10.701], [0.879, 0.046, 9.928], [9.22, 2.014, 7.745], [7.066, 6.184, 8.517], [10.051, 2.043, 10.404], [10.484, 1.369, 3.387], [6.52, 10.191, 0.275], [5.536, 0.532, 6.839], [4.292, 4.106, 0.515], [0.094, 3.083, 5.914], [1.238, 9.868, 2.717], [9.203, 7.382, 5.285], [5.143, 7.727, 10.284], [8.789, 10.107, 4.034], [0.333, 8.595, 8.114], [1.076, 8.435, 5.228], [1.281, 1.989, 8.208], [1.442, 5.097, 1.62], [8.51, 4.478, 6.701], [9.789, 10.35, 1.306], [1.884, 3.963, 4.146], [10.677, 0.172, 6.202], [10.639, 4.294, 8.494], [7.819, 1.327, 2.229], [9.818, 4.049, 3.334], [2.58, 7.488, 2.863], [8.571, 1.892, 5.157]], "O": [[9.747, 8.113, 2.714], [3.447, 9.552, 4.465], [5.088, 5.128, 6.777], [7.369, 7.731, 3.56], [6.14, 2.205, 0.495], [7.48, 7.878, 10.653], [5.563, 8.616, 2.243], [2.794, 8.856, 9.66], [3.755, 6.892, 8.168], [3.755, 1.382, 0.625], [4.179, 5.429, 2.841], [6.997, 1.026, 9.011], [4.65, 2.256, 9.012], [6.141, 9.33, 5.184], [0.38, 5.655, 6.114], [6.464, 3.83, 4.836], [6.659, 4.653, 2.108], [8.163, 3.866, 9.436], [0.503, 6.213, 3.766], [5.007, 7.182, 4.415], [8.921, 10.154, 9.565], [8.078, 10.327, 6.583], [5.308, 0.476, 2.436], [1.324, 1.622, 1.216], [2.137, 10.076, 7.405]], "Si": [[8.166, 2.744, 6.601], [9.163, 0.424, 2.685], [9.544, 2.999, 9.096], [3.253, 2.913, 4.077], [2.149, 8.898, 3.823], [7.449, 4.679, 8.124], [10.2, 4.456, 6.846], [7.285, 10.235, 9.452], [5.897, 8.372, 3.859], [0.036, 9.003, 1.798], [8.813, 8.381, 4.004], [1.768, 6.857, 1.351], [10.006, 0.252, 10.47], [2.622, 4.658, 0.386], [1.874, 4.773, 5.671], [6.098, 8.571, 0.702], [6.523, 0.798, 1.308], [4.633, 2.559, 10.61], [5.38, 3.724, 6.01], [0.763, 9.384, 6.66], [3.617, 6.538, 3.865], [1.165, 1.806, 10.269], [3.565, 7.435, 9.722], [6.512, 9.887, 6.725], [0.063, 7.059, 5.079], [3.967, 1.417, 2.251], [0.079, 1.67, 7.062], [1.22, 0.854, 2.655], [9.091, 0.188, 5.492], [9.998, 2.699, 4.345], [0.661, 4.733, 3.094], [1.522, 9.545, 8.925], [3.624, 5.793, 7.008], [1.568, 3.649, 8.471], [5.085, 4.34, 2.068], [6.52, 7.54, 9.228], [5.839, 1.633, 8.063]]}}, "run_times": ["melt and quench on the learned potential PET-MAD-S 1.6 (with VASP's single points, to correct its pressure), 6 runs (98 to 103 atoms): 3,725 to 4,752 s each on 4 vCPUs (Intel Xeon).", "r²SCAN+rVV10 relaxation in VASP, 6 runs (98 to 103 atoms): 321 to 1,601 s each on 16 vCPUs (AMD EPYC, Intel Xeon).", "r²SCAN response to a field in VASP, 4 runs (98 to 103 atoms): 726 to 1,509 s each on 16 vCPUs (AMD EPYC, Intel Xeon).", "r²SCAN+rVV10 force constants in VASP, 4 runs (98 to 103 atoms): 583 to 774 s each on 16 vCPUs (AMD EPYC, Intel Xeon).", "r²SCAN+rVV10 elastic constants in VASP, 6 runs (98 to 103 atoms): 575 to 914 s each on 16 vCPUs (AMD EPYC, Intel Xeon).", "HSE06 levels in VASP, 4 runs (98 to 103 atoms): 116 to 191 s each on 16 vCPUs (AMD EPYC).", "r²SCAN optical spectrum in VASP, 4 runs (98 to 103 atoms): 421 to 649 s each on 16 vCPUs (AMD EPYC, Intel Xeon)."]}